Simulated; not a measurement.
{"formula": "BaMnO4", "space_group": "P2_12_12_1", "property": "band gap", "method": {"name": "HSE06, without phonons or spin–orbit coupling", "program": "dft", "known_error": "In our tests on 44 magnetic insulators of 3d metals, HSE06 missed the measured gap, mostly an edge of absorption, by 0.7 eV on average, and was usually too wide."}, "notes": ["The least direct gap is taken within one spin.", "HSE06 can hold up moments and open a false gap in a compound that is really a metal, as many with one d electron or a mixed valence are.", "Coordinates of k are in the reciprocal axes of the conventional cell.", "The remaining notes are on the crystal's structure and ground state.", "r²SCAN+U can choose the wrong magnetic order, or give one to a crystal that really has none.", "With a U, an order of the d orbitals can distort a crystal far more than it really does."], "structure": {"cell": {"a": 5.485, "b": 7.324, "c": 9.106}, "sites": [["Ba", "4a", 0.248, 0.0969, 0.183], ["Mn", "4a", 0.2477, 0.4424, 0.5574], ["O", "4a", 0.0079, 0.4299, 0.0803], ["O", "4a", 0.0078, 0.5729, 0.5856], ["O", "4a", 0.2428, 0.372, 0.3882], ["O", "4a", 0.2472, 0.2823, 0.6814]], "relaxed_in": "r²SCAN+U (U = 1.7 eV on Mn)", "starting_structure": "a calculated one from the Materials Project"}, "values": {"band_gap_eV": 1.84, "gap_type": "indirect", "valence_top_at": "zone-boundary point k = (0.5, 0.5, 0)", "conduction_bottom_at": "zone-boundary point k = (0, 0.5, 0)", "least_direct_gap_eV": 1.89, "least_direct_gap_at": "zone-boundary point k = (0.5, 0.5, 0)", "sizes_of_the_largest_moments_within_atomic_spheres_μB": {"Mn": 0.81}}, "ground_state": {"method": "r²SCAN+U", "program": "dft", "energy_above_hull_meV_per_atom": 69, "band_gap_eV": 0.37, "magnetic_order": "ferromagnetic"}, "notes_on_the_results": {"notes": ["Both edges belong to the majority spin.", "The remaining notes are on the crystal's structure and ground state.", "The crystal's relaxation began in space group Pnma with 24 atoms in the primitive cell, and didn't keep that symmetry."]}, "run_times": {"this_property": ["HSE06 single point with band energies (24 atoms, 24 k-points, bands at 6 k-points, spin-polarised): 2.0 min on 16 vCPUs (AMD EPYC)."]}}